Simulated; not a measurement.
{"formula": "Rb2LaNb2O7Cl", "space_group": "P4/mmm", "property": "band gap", "method": {"name": "HSE06, without phonons or spin–orbit coupling, but for the values that name the coupling", "program": "dft", "known_error": "In our tests on 25 oxides of early transition metals to which it gave 2 to 4 eV, HSE06 missed the measured gap, mostly an edge of absorption, by 0.4 eV on average, and was usually too wide."}, "values": {"band_gap_eV": 2.9, "gap_type": "indirect", "valence_top_at": "R", "conduction_bottom_at": "Z", "least_direct_gap_eV": 2.97, "least_direct_gap_at": "Γ", "band_gap_with_spin_orbit_eV": 2.89}, "structure": {"cell": {"a": 3.886, "c": 15.077}, "sites": [["Rb", "2g", 0, 0, 0.3669], ["La", "1a", 0, 0, 0], ["Nb", "2h", 0.5, 0.5, 0.1518], ["O", "1c", 0.5, 0.5, 0], ["O", "2h", 0.5, 0.5, 0.2694], ["O", "4i", 0, 0.5, 0.1233], ["Cl", "1d", 0.5, 0.5, 0.5]], "relaxed_in": "r²SCAN", "starting_structure": "a measured one from the Crystallography Open Database"}, "ground_state": {"method": "r²SCAN", "program": "dft", "energy_above_hull_meV_per_atom": 19, "band_gap_eV": 2.07, "magnetic_order": "none"}, "notes_on_the_results": {"notes": ["The gap with spin–orbit coupling is HSE06's, less the 0.01 eV that the coupling takes from the gap in r²SCAN on this structure."]}, "run_times": {"this_property": ["HSE06 single point with band energies (13 atoms, 36 k-points, bands at 4 k-points): 16 s on 16 vCPUs (AMD EPYC).", "r²SCAN+SOC single point with band energies (13 atoms, 36 k-points, with a search for the band edges over many further k-points): 12 s on 16 vCPUs (AMD EPYC).", "Together these used 7.5 vCPU-minutes.", "Of these, the runs added for a study of the band edges with spin–orbit coupling (methods run: r²SCAN+SOC) used 3.2 vCPU-minutes.", "A calculation may also rest on runs that weren't added for it."]}}